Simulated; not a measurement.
{"formula": "YP5", "space_group": "P2_1/m", "property": "lattice thermal conductivity", "of": {"temperature_K": 600}, "method": {"name": "the phonons' Boltzmann equation with three-phonon, four-phonon and isotope scattering, and wave-like tunnelling between branches, on forces from r²SCAN", "program": "The DFT code, phono3py 4.13 and FourPhonon 1.3, with our own scripts for the force constants", "known_error": "In our test of r²SCAN near 300 K on 44 crystals that are bonded in three dimensions, it lay typically 13% above single crystals' measured values and 50% above polycrystals', and one in ten was off by a factor of 2."}, "notes": ["The conductivity is a mean over directions, for the perfect lattice as it is at 0 K, whether or not that survives to this temperature.", "The force constants were fitted to the forces in 118 randomly displaced supercells, with Born charges found by perturbation theory with r²SCAN.", "The strongest bonds set the cubic forces' share, which says little of a loosely held atom.", "The carriers' medians are weighted by the heat that each mode carries, and that of the free path needn't be the product of the other two. These medians follow whichever modes still carry the heat, so more scattering can raise them.", "Branches are counted from the lowest at each wavevector.", "The phonons' mesh has 847 wavevectors, and a listed mode's share of the heat is that of all its equivalent wavevectors together. The modes nearest Γ also stand for the longer waves that the mesh misses, so their shares, and those of the lowest frequencies, depend on the mesh.", "Tunnelling between branches is in the conductivity, and is left out of the shares of the heat and of the medians.", "The grains' walls are taken to scatter every phonon. The values by axis within one grain have the bulk crystal's tunnelling.", "An element's sites are numbered in the order in which the structure lists them.", "Wavevectors q are in the reciprocal axes of the conventional cell."], "caution": "The crystal's structure or ground state is in some doubt; see the notes after the results.", "structure": {"cell": {"a": 4.97, "b": 9.419, "c": 5.367, "beta": 102.24}, "sites": [["Y", "2e", 0.003, 0.25, 0.3475], ["P", "2e", 0.2809, 0.25, 0.8936], ["P", "4f", 0.2881, 0.5287, 0.4035], ["P", "4f", 0.3847, 0.5919, 0.0456]], "relaxed_in": "r²SCAN", "starting_structure": "a calculated one from the Materials Project"}, "values": {"conductivity_W_per_m_K": 4.4, "conductivity_by_axis_W_per_m_K": {"a": 3.5, "b": 5.4, "c": 4.8}, "principal_conductivities_W_per_m_K": [3.0, 4.9, 5.4], "isotopically_pure_conductivity_W_per_m_K": 4.4, "conductivity_in_100_nm_grains_W_per_m_K": 3.2, "conductivity_by_axis_within_one_100_nm_grain_W_per_m_K": {"a": 2.4, "b": 3.9, "c": 3.4}, "frequency_below_which_heat_is_carried_in_100_nm_grains_cm-1": {"50%": 83, "90%": 167}, "percent_of_heat_by_the_lowest_three_branches_in_100_nm_grains": 61, "lattice_thermal_diffusivity_mm2_per_s": 2.3, "isochoric_heat_capacity_MJ_per_m3_K": 1.94, "heat_carriers": {"median_free_path_nm": 26, "median_speed_km_per_s": 3.2, "median_lifetime_ps": 7.6, "percent_of_heat_capacity_that_carries_half_the_heat": 1.1}, "frequency_below_which_heat_is_carried_cm-1": {"50%": 70, "90%": 153}, "percent_of_heat_by_frequency_cm-1": {"0 to 40": 24, "40 to 60": 18, "60 to 80": 17, "80 to 100": 15, "100 to 120": 8, "120 to 140": 5, "140 to 160": 4, "160 to 180": 3, "180 to 200": 2, "over 200": 4}, "percent_of_heat_by_branch": {"1": 23, "2": 23, "3": 24, "4": 7, "5": 6, "6": 2, "7 to 36": 15}, "modes_that_carry_the_most_heat": [{"branch": 3, "at": "q = (0, 1/7, 0)", "equivalent_wavevectors": 2, "frequency_cm-1": 36, "speed_km_per_s": 7.0, "lifetime_ps": 47, "percent_of_heat": 3.3}, {"branch": 3, "at": "q = (0, 1/7, 1/11)", "equivalent_wavevectors": 4, "frequency_cm-1": 49, "speed_km_per_s": 6.3, "lifetime_ps": 16, "percent_of_heat": 1.8}, {"branch": 3, "at": "q = (0, 0, 1/11)", "equivalent_wavevectors": 2, "frequency_cm-1": 39, "speed_km_per_s": 6.6, "lifetime_ps": 24, "percent_of_heat": 1.8}, {"branch": 2, "at": "q = (0, 1/7, 1/11)", "equivalent_wavevectors": 4, "frequency_cm-1": 33, "speed_km_per_s": 4.2, "lifetime_ps": 33, "percent_of_heat": 1.7}, {"branch": 3, "at": "q = (1/11, 0, 0)", "equivalent_wavevectors": 2, "frequency_cm-1": 34, "speed_km_per_s": 5.6, "lifetime_ps": 28, "percent_of_heat": 1.6}, {"branch": 2, "at": "q = (1/11, 1/7, 0)", "equivalent_wavevectors": 4, "frequency_cm-1": 31, "speed_km_per_s": 3.8, "lifetime_ps": 34, "percent_of_heat": 1.5}, {"branch": 3, "at": "q = (1/11, 1/7, 0)", "equivalent_wavevectors": 4, "frequency_cm-1": 49, "speed_km_per_s": 6.2, "lifetime_ps": 12, "percent_of_heat": 1.4}, {"branch": 1, "at": "q = (1/11, 0, −1/11)", "equivalent_wavevectors": 2, "frequency_cm-1": 28, "speed_km_per_s": 3.6, "lifetime_ps": 59, "percent_of_heat": 1.4}], "heat_capacity_weighted_anharmonic_linewidth_percent_of_frequency": 2.0, "cubic_forces_at_classical_thermal_displacements_percent_of_harmonic": 23, "four_phonon_percent_of_heat_carrying_phonons_scattering": 7, "tunnelling_percent_of_conductivity": 4}, "ground_state": {"method": "r²SCAN", "program": "dft", "energy_above_hull_meV_per_atom": 0, "magnetic_order": "none"}, "notes_on_the_results": {"notes": ["The direction of the lowest principal value lies 17° from the normal to b and c.", "The conductivity would be 7% higher without four-phonon scattering, and unchanged in the relaxation-time approximation.", "Our own correction for the longest sound waves, which phono3py's mesh samples poorly, gives 11% of the conductivity.", "Tunnelling isn't calculated again for the mean values without four-phonon scattering, with one isotope of each element and in grains, but is held at 0.18 W/(m K).", "By the fitted force constants, the lowest optical mode at Γ is 104 cm⁻¹, moving the atoms mostly along a, with 89% of its kinetic energy on Y and 11% on P; and the lowest mode of the waves that double the cell, at q = (0, 1/2, 0), is 58 cm⁻¹, with 62% of its kinetic energy on P (26% on P2 and 23% on P3) and 38% on Y.", "A separate calculation of its harmonic spectrum, by frozen waves, found no imaginary mode at its own wavevectors.", "The remaining notes are on the crystal's structure and ground state.", "In r²SCAN, a gap as narrow as this crystal's is often half the real one, or less."]}, "run_times": {"this_property": ["Drawing of randomly displaced supercells: 3 s on 4 vCPUs (AMD EPYC).", "r²SCAN single point, 122 runs: from 11 s (36 atoms, 24 k-points) to 58 s (60 atoms, 24 k-points) on 16 vCPUs (AMD EPYC), summing to 44 min.", "r²SCAN DFPT permittivity and Born charges with their ground state (12 atoms, 108 k-points, further k-points of its own for the field's response): 63 s on 16 vCPUs (AMD EPYC).", "phono3py and FourPhonon, phonon Boltzmann transport with three-phonon scattering and randomly sampled four-phonon processes, after a fit of force constants to given forces (12 atoms, 847 three-phonon q-points): 5.4 min on 16 vCPUs (AMD EPYC).", "Together these used 13 vCPU-hours."]}}